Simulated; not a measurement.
{"formula": "CsCrI3", "space_group": "Pbcn", "property": "effective masses", "method": {"name": "r²SCAN+U+rVV10 without spin–orbit coupling or phonons, as the bare bands' conductivity masses, averaged over each edge's carriers at 300 K", "program": "The DFT code and BoltzTraP2 26.3.1"}, "notes": ["A carrier's mass is the harmonic mean over directions.", "The distance to the next band is the least at one k-point, among the states within 0.1 eV of the edge.", "Spin–orbit coupling on its heavy atoms can change the masses markedly.", "The moments are held in their order, which a real crystal may have lost at 300 K. Another order, even of nearly the same energy, can halve or double a heavy mass.", "Values are capped at 50 mₑ. A heavier mass is only rough, and the interpolation's noise can make it far too light.", "These masses can depend strongly on the U, and with the same U two codes differed by a quarter in one of our tests. Real carriers in such a crystal may hop as small polarons, which are left out.", "Coordinates of k are in the reciprocal axes of the conventional cell.", "The remaining notes are on the crystal's structure and ground state.", "In our tests on five chlorides and bromides, the gap in r²SCAN with a U was up to 1.5 eV too narrow.", "r²SCAN+U+rVV10 can choose the wrong magnetic order, or give one to a crystal that really has none."], "caution": "Some of these results are doubtful; see the notes after them.", "structure": {"cell": {"a": 8.145, "b": 13.855, "c": 6.936}, "sites": [["Cs", "4c", 0, 0.3357, 0.25], ["Cr", "4a", 0, 0, 0], ["I", "4c", 0, 0.841, 0.25], ["I", "8d", 0.25, 0.0858, 0.2122]], "relaxed_in": "r²SCAN+U+rVV10 (U = 1 eV on Cr)", "starting_structure": "a calculated one from the Materials Project"}, "values": {"electron_mass_mₑ": 4.9, "electron_masses_by_direction_mₑ": {"along b": 2.4, "along a": 5.2, "along c": "over 50"}, "electron_density_of_states_mass_mₑ": 9.4, "effective_density_of_conduction_states_at_300_K_per_cm3": 7.3e+20, "conduction_bottom_at": "near k = (0.27, 0, 0)", "distance_to_the_next_conduction_band_of_its_spin_eV": 0.0, "hole_mass_mₑ": 3.6, "hole_masses_by_direction_mₑ": {"along a": 2.1, "along b": 3.3, "along c": 20}, "hole_density_of_states_mass_mₑ": 4.1, "effective_density_of_valence_states_at_300_K_per_cm3": 2.1e+20, "valence_top_at": "zone-boundary point k = (0, 0, 0.5)", "distance_to_the_next_valence_band_of_its_spin_eV": 0.0}, "ground_state": {"method": "r²SCAN+U+rVV10", "program": "dft", "energy_above_hull_meV_per_atom": 0, "magnetic_order": "antiferromagnetic"}, "notes_on_the_results": {"notes": ["Electrons, whose edge lies at a point near k = (0.27, 0, 0): 2.43 mₑ along b, 5.17 along a and 120 along c, with a harmonic mean of 4.89. Their density-of-states mass, with all bands and valleys, is 9.43 mₑ. At the edge's own wavevector, the next band of its spin lies 0.15 eV higher. Among the states within 0.1 eV of the edge, that vertical distance falls to zero.", "HSE06 puts the conduction bottom at Γ, so the electrons' masses may differ from these.", "The gap of these bands, 1.02 eV, is well under HSE06's, 2.31, but HSE06 can overstate the gaps of such compounds, so either may be the nearer."], "on_the_method": {"known_error": "We have no test on magnets or on bands as narrow as its electrons' and holes', whose masses depend strongly on the functional and the U, and whose real carriers often hop as small polarons."}}, "run_times": {"this_property": ["r²SCAN+U+rVV10 single point with band energies, 7 runs (20 atoms, 48 k-points, spin-polarised): from 24 s (bands at 2 k-points) to 4.2 min (bands at 320 k-points) on 16 vCPUs, summing to 17 min.", "BoltzTraP2, band interpolation and Boltzmann transport (20 atoms, 8 bands, 596 irreducible k-points): 17 s on 4 vCPUs (AMD EPYC).", "Together these used 4.6 vCPU-hours."]}}